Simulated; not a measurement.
{"formula": "Nb4Al", "space_group": "Fmmm", "property": "relaxed structure and formation energy", "method": {"name": "r²SCAN", "program": "dft", "known_error": "On alloys and other crystals with few anions or none in our tests, it missed measured formation enthalpies by 0.05 eV per atom and volumes by 1.5% on average. Its competing phases and elements may have used any of our builds. Put on one zero, their energies agreed within 0.13 meV per atom in nine of ten, but about one magnetic run in fifty ended in another state."}, "notes": ["A learned potential took the relaxation's first steps, and DFT finished it. No distortion of lower symmetry was looked for, except any that an order of spins or orbitals brings, so the crystal may be unstable against one.", "The hull is built from a list of measured and predicted phases of these elements, in the same method. Most of those were relaxed by a learned potential and then loosely by DFT, which in a few left the potential's cell as it was.", "In our tests the cohesive energies of 22 transition metals missed by 0.4 eV per atom on average, and a compound carries its elements' errors in proportion.", "The states at the Fermi level are averaged over about 0.1 eV.", "A label such as Nb1 counts that element's sites, in the structure's order.", "The formation energy is relative to bcc Nb and fcc Al.", "Our list of phases has no other structure of this formula, so none was compared.", "The relaxed crystal is itself among the listed phases, one from the Materials Project."], "values": {"formation_energy_eV_per_atom": -0.125, "energy_above_hull_meV_per_atom": 84, "cohesive_energy_eV_per_atom": 5.99, "band_gap_eV": 0.0, "states_at_fermi_level_per_eV_per_atom": 0.84, "unenhanced_sommerfeld_coefficient_mJ_per_K2_per_mol_of_atoms": 1.98, "density_g_per_cm3": 7.54, "volume_Å3_per_atom": 17.55, "magnetic_order": "none", "dimensions_of_bonding": 3, "is_polar": false, "nearest_neighbours_Å": {"Nb–Al": 2.79, "Nb–Nb": 2.8}, "neighbours": {"Nb1": "14 Nb at 2.80 to 3.40 Å", "Nb2": "4 Al (2 at 2.79 and 2 at 3.14 Å) and 10 Nb at 2.80 to 3.40 Å", "Al": "8 Nb (4 at 2.79 and 4 at 3.14 Å) and 4 Al at 2.80 Å"}, "lowest_mixture_of_other_formulas": [{"formula": "Nb2Al", "space_group": "P4_2/mnm", "share_of_atoms": 0.6, "formation_energy_eV_per_atom": -0.349, "structure_is_from": "the Materials Project"}, {"formula": "Nb", "share_of_atoms": 0.4}], "energy_above_that_mixture_meV_per_atom": 84}, "structure": {"cell": {"a": 3.404, "b": 4.445, "c": 23.198}, "sites": [["Nb", "8i", 0, 0, 0.1991], ["Nb", "8i", 0, 0, 0.4044], ["Al", "4a", 0, 0, 0]], "relaxed_in": "r²SCAN", "before_relaxation": {"source": "a calculated one from the Alexandria database", "space_group": "Fmmm", "cell": {"a": 3.414, "b": 4.527, "c": 22.969}, "sites": [["Nb", "8i", 0, 0, 0.1984], ["Nb", "8i", 0, 0, 0.4035], ["Al", "4a", 0, 0, 0]]}}, "notes_on_the_results": {"notes": ["No lower state came from starting with parallel or opposed spins."]}, "run_times": {"relaxation_and_ground_state": ["The learned potential PET-MAD, first guess at the structure, which DFT may not use (5 atoms): 10 s on 4 vCPUs (Intel Xeon).", "r²SCAN single point, 12 runs: from 6 s (5 atoms, 384 k-points, light settings) to 14 s (5 atoms, 384 k-points, spin-polarised, light settings) on 4 vCPUs (AMD EPYC), summing to 2.0 min.", "r²SCAN relaxation (5 atoms, 495 k-points, 6 steps): 10 s on 4 vCPUs (AMD EPYC).", "r²SCAN relaxation (5 atoms, 945 k-points, 4 steps): 6 s on 16 vCPUs (AMD EPYC).", "r²SCAN single point with band energies (5 atoms, 513 k-points, bands at 388 k-points): 17 s on 4 vCPUs (AMD EPYC).", "Together these used 12 vCPU-minutes."]}}